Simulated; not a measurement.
{"formula": "V2O3", "space_group": "C2/c", "property": "Bader charges", "method": {"name": "r²SCAN+U (U = 1 eV on V), with Bader's analysis of the density", "program": "our DFT code", "known_error": "In our tests on over 100 crystals, our DFT code's and VASP's mean charges of an element differed by 0.01 e in the median, and by about 0.3 e at most, in perchlorates, where our DFT code's match a calculation with all the electrons."}, "notes": ["A Bader charge is not an oxidation state: in a salt it's usually smaller, and in an alloy it also counts how the atoms share the space.", "Our own script averages the atoms' charges, and gives any maximum of the density on a bond between two like atoms of a non-metal or metalloid to those atoms.", "The remaining notes are on the crystal's structure and ground state.", "In our tests on oxides, the gap in r²SCAN with a U missed measured ones by 0.5 eV on average, and was about as often too wide as too narrow.", "r²SCAN+U can choose the wrong magnetic order, or give one to a crystal that really has none."], "caution": "The crystal's structure or ground state is in some doubt; see the notes after the results.", "values": {"mean_charges_e": {"V": 1.94, "O": -1.29}, "mean_basin_volumes_Å3": {"V": 7.9, "O": 11.6}}, "structure": {"cell": {"a": 8.631, "b": 5.074, "c": 5.545, "beta": 123.34}, "sites": [["V", "8f", 0.0955, 0.2469, 0.0482], ["O", "4e", 0, 0.0696, 0.25], ["O", "8f", 0.1527, 0.4, 0.7579]], "relaxed_in": "r²SCAN+U (U = 1 eV on V)", "starting_structure": "a measured one from the Crystallography Open Database"}, "ground_state": {"method": "r²SCAN+U", "program": "our DFT code", "energy_above_hull_meV_per_atom": 0, "magnetic_order": "antiferromagnetic", "kind_of_order_is_decided_in_this_method": false}, "notes_on_the_results": {"notes": ["The remaining notes are on the crystal's structure and ground state.", "The magnetic order is undecided, since the states that were compared may fill their orbitals differently.", "Against the structure on which the magnetic orders were first compared, the lowest one's relaxation strains the crystal by up to 2.5% and shifts atoms by up to 0.07 Å."]}, "run_times": {"this_property": ["Our DFT code, r²SCAN+U single point with Bader charges (20 atoms, 200 k-points, spin-polarised): 65 s on 16 vCPUs (AMD EPYC)."]}}